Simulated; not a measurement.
{"formula": "LiSmW2O8", "space_group": "P-1", "property": "refractive index and optical absorption", "method": {"name": "r²SCAN by independent particles, moved to HSE06's gap, without excitons, local fields, phonons or spin–orbit coupling", "program": "our DFT code", "known_error": "We have no test with 4f electrons held in the core, and in our tests on 54 other crystals with direct gaps over 1.2 eV, it missed the refractive index measured below the gap by 3% on average."}, "notes": ["If p, d or f levels of W form a band edge, spin–orbit coupling mixes them, which can brighten a weak or forbidden transition, though not one that parity forbids. The 4f electrons of Sm are held in the core, so every transition from or to them is missing, and the real crystal can absorb light below these onsets.", "The onsets share the error of HSE06's gap. In our tests on 35 oxides of early transition metals to which it gave over 4 eV, HSE06's gap was always wider than the measured one, mostly an edge of absorption, by 1.0 eV on average.", "Coordinates of k are in the reciprocal axes of the conventional cell.", "The remaining notes are on the crystal's structure and ground state.", "Sm is calculated as trivalent, with its 4f electrons held in the core, so their moment and levels are left out. Its PAW file is pslibrary's, regenerated with an added f projector that was set by agreement with VASP.", "Sm's empty 4f level may really lie below the conduction band, and narrow the gap.", "The gap in r²SCAN is usually too narrow, unless a real 4f level lies inside it.", "The ground state's values with spin–orbit coupling are our DFT code's without it, plus the changes that VASP finds in r²SCAN, since our DFT code can't add it with our PAW files that hold 4f electrons in the core."], "caution": "Some of these results are doubtful; see the notes after them.", "structure": {"cell": {"a": 7.036, "b": 7.32, "c": 7.413, "alpha": 114.55, "beta": 115.21, "gamma": 91.23}, "sites": [["Li", "2i", 0.2466, 0.3274, 0.4984], ["Sm", "2i", 0.3207, 0.7129, 0.0418], ["W", "2i", 0.1459, 0.1021, 0.7909], ["W", "2i", 0.2416, 0.7045, 0.4717], ["O", "2i", 0.0153, 0.1723, 0.4877], ["O", "2i", 0.05, 0.4633, 0.249], ["O", "2i", 0.1144, 0.828, 0.2367], ["O", "2i", 0.2125, 0.0104, 0.9887], ["O", "2i", 0.3207, 0.6367, 0.6943], ["O", "2i", 0.3211, 0.3588, 0.9367], ["O", "2i", 0.3639, 0.01, 0.6974], ["O", "2i", 0.4574, 0.6928, 0.4018]], "relaxed_in": "r²SCAN", "starting_structure": "a calculated one from the Materials Project"}, "values": {"refractive_index_at_long_wavelengths": 2.05, "electronic_permittivity": 4.22, "refractive_index_at_589_nm": 2.1, "refractive_index_at_589_nm_by_polarisation": {"at 43° from a": 2.06, "at 27° from c": 2.1, "at 47° from b": 2.15}, "birefringence_at_long_wavelengths": 0.076, "birefringence_at_589_nm": 0.085, "abbe_number": 31, "onset_of_direct_absorption_at_1_per_μm_eV": 5.11, "onset_above_band_gap_eV": 0.14, "onset_of_direct_absorption_at_10_per_μm_eV": 5.47, "direct_absorption_at_589_nm_per_μm": 0, "efficiency_of_an_ideal_solar_cell_0.5_μm_thick_by_direct_absorption_percent": 0.0}, "ground_state": {"method": "r²SCAN", "program": "our DFT code", "energy_above_hull_meV_per_atom": 0, "magnetic_order_without_4f_moments": "none"}, "notes_on_the_results": {"notes": ["Every transition is moved up by 1.07 eV, which makes the least direct gap 5.09 eV, as in HSE06. The band gap in HSE06 is 4.97 eV, and without phonons nothing is absorbed between the two.", "The transition across r²SCAN's least direct gap, at a point near k = (0.21, −0.24, 0.32), is weak: its Kane energy 2|p|²/m is 0.01 eV, as a mean over polarisations. The first transition at that point whose mean Kane energy is 1 eV or more lies 1.26 eV higher.", "The polarisations' onsets lie close together: their spread, from where one reaches 1 per μm to where all do, is 0.07 eV.", "Up to 12 eV, the mean ε₂, smoothed by 0.1 eV, has peaks of 7.8 at 6.7 eV and 5.2 at 11.0 eV.", "Spin–orbit coupling, which is left out, narrows the least direct gap by an estimated 0.06 eV, and may move the onsets by as much."]}, "run_times": {"this_property": ["Our DFT code, HSE06 single point with band energies (24 atoms, 3×3×3 k-mesh, bands at 9 k-points): 2.3 min on 16 vCPUs (AMD EPYC).", "Our DFT code, r²SCAN single point with independent-particle optics (24 atoms, 4×4×4 k-mesh, 188 bands, k·p interpolation between the k-points): 35 s on 16 vCPUs (AMD EPYC).", "Our DFT code, r²SCAN single point with independent-particle optics (24 atoms, 4×4×4 k-mesh, 1 k-point for the optics, 70 empty bands): 29 s on 16 vCPUs (Intel Xeon).", "Together these used 54 vCPU-minutes."]}}